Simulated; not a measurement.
{"material": "amorphous Hf₀.₆Ti₀.₄O₁.₄₅N₀.₃₆ on monolayer MoS₂", "family": "amorphous insulators on monolayer channels", "design": {"channel": "MoS2", "host": "Hf", "guest": "Ti", "share": 0.4, "nitrogen": 0.2}, "what": "one periodic stack of amorphous Hf₀.₆Ti₀.₄O₁.₄₅N₀.₃₆ and monolayer MoS₂, with two interfaces", "formula": "Hf24Mo12Ti16H8N16O60S24", "method": "A stack is periodic, with one perfect trigonal prismatic sheet of 12 formula units between the two faces of a film of the insulator. The film was melted and quenched alone by the learned potential PET-MAD, with every mass set to 25 u, and four hydrogens on each face, which extra anions balance (two H₂O in an oxide). Restraints kept it within 21 Å, the anions apart, and each hydrogen on an anion near its face. That potential, with D3's dispersion, laid the sheet on the film and set the stack's height. Then r²SCAN+rVV10 relaxed its atoms for up to about eight steps at Γ, and r²SCAN at one other k-point lined up the sheet and the film's middle by the potentials at their atoms. The insulator's edges are medians over 6 cells of the glass alone, which PET-MAD quenched and r²SCAN relaxed. They are from PBE0 with 1/ε∞ of exact exchange, in one snapshot of PET-MAD's zero-point and 300 K vibrations. The sheet is cut from the 2H crystal, as r²SCAN+rVV10 relaxes that. Its edges are the free sheet's in HSE06, each moved as spin–orbit coupling moves r²SCAN's. The code is our DFT code, but for the crystal, the spin–orbit shifts and the glass's ε∞, which are VASP's.", "check_against_measurements": {"summary": "This method failed its check, against 20 barriers for holes by photoemission on MoS₂ and WS₂ of one or more layers. A change of insulator was 1.31 eV off (root mean square), where 0.5 was allowed and predicting no change gives 1.28. The values were 1.0 eV off, and the worst, one each of TiO₂ and ZnO, 2.5 eV. Three changes of channel on silica were 0.95 eV off, against 0.57. Six conduction edges by internal photoemission were from 0.4 eV too low to 1.4 eV too high. These figures are from before hydrogen was tethered to the anions in the melt. The channel's gap, which the barrier for electrons subtracts, is unchecked, as are the density, the permittivity and the bonds.", "properties": {}}, "caveats": ["The barriers rest on the dipoles of the film's faces, which the potential and the assumed amount of hydrogen set, and the standard errors leave that out. The potential feels no long-range field, and nothing keeps a film unpolarised. So a stack's barriers are for the film's middle, between faces whose own can differ by 2 eV. An insulator that is grown on a sheet may meet it quite differently, and its screening of the sheet's gap isn't included.", "A stack has a gap if r²SCAN gives it over 0.3 eV at its one k-point. The others are averaged in, and the mean is unsound if they are the majority.", "By our own rule, a cell is partly crystallised if its cations' strongest Bragg peak is over half a perfect crystal's. Glassy ones have 0.15 to 0.4 of it, and some lie between.", "The hybrid's gaps of these glasses can miss those of real films by about 2 eV either way. Silica's is 9.9 eV against a measured 8.9 (Afanas'ev and Stesmans, 2000).", "The quick quench leaves defects in some films, such as molecules of water, or silicon with under four anions."], "against_photoemission": "This very pair wasn't compared. In the check's Hf₀.₆₄Al₀.₃₆O₁.₈₂ on multilayer MoS₂, the barrier for holes is 0.34 eV below one group's measured value. In the check's HfO₂ on multilayer MoS₂, the barrier for holes is 0.19 eV above the median of 2 series of measurements (whose values span 0.2 eV). Nitrogen moves the valence edge, and this design may miss by another amount.", "this_stack": {"electron_barrier_ev": 1.393, "hole_barrier_ev": 0.545, "r2scan_gap_at_one_k_point_ev": 1.918}, "mean_of_all_stacks": {"electron_barrier_ev": 1.142, "hole_barrier_ev": 0.796, "percent_with_a_gap": 100.0}, "partly_crystallised": false, "strongest_bragg_peak_of_the_cations": 0.242, "closest_pair_across_without_hydrogen": {"atoms": "S–O", "angstrom": 3.0}, "hydrogens_on_no_anion": 0, "oxygens_with_two_or_more_hydrogens": 0, "quench_ps": 14.1, "structure_from_learned_potential": {"lattice_angstrom": [[11.0, 0.0, 0.0], [-5.5, 9.526, 0.0], [0.0, 0.0, 24.043]], "sites_fractional": [["Mo", 0.1471, 0.6917, 0.0555], ["S", 0.8097, 0.3607, 0.9943], ["S", 0.815, 0.3585, 0.1222], ["Mo", 0.3136, 0.0236, 0.057], ["S", 0.9786, 0.6905, 0.992], ["S", 0.9826, 0.6933, 0.1216], ["Mo", 0.1474, 0.1916, 0.0549], ["S", 0.8129, 0.8566, 0.9917], ["S", 0.8139, 0.859, 0.121], ["Mo", 0.3131, 0.5238, 0.0553], ["S", 0.9794, 0.1913, 0.9903], ["S", 0.9812, 0.1929, 0.1187], ["Mo", 0.4801, 0.8572, 0.0569], ["S", 0.1463, 0.5247, 0.9902], ["S", 0.1448, 0.524, 0.1185], ["Mo", 0.4795, 0.3567, 0.0573], ["S", 0.1479, 0.0235, 0.9913], ["S", 0.1469, 0.0268, 0.1207], ["Mo", 0.6464, 0.6909, 0.0569], ["S", 0.3159, 0.3576, 0.9909], ["S", 0.3111, 0.3571, 0.1205], ["Mo", 0.8131, 0.0244, 0.0558], ["S", 0.4816, 0.6921, 0.9917], ["S", 0.479, 0.6897, 0.1211], ["Mo", 0.6462, 0.1907, 0.0581], ["S", 0.3149, 0.8587, 0.9919], ["S", 0.3129, 0.8563, 0.1212], ["Mo", 0.8127, 0.5256, 0.0583], ["S", 0.4802, 0.1896, 0.9937], ["S", 0.4789, 0.1903, 0.1225], ["Mo", 0.9804, 0.8581, 0.0564], ["S", 0.6464, 0.5239, 0.9929], ["S", 0.645, 0.5248, 0.1224], ["Mo", 0.979, 0.3582, 0.055], ["S", 0.6456, 0.0247, 0.9927], ["S", 0.6479, 0.0233, 0.1218], ["N", 0.4923, 0.1844, 0.6994], ["Ti", 0.0236, 0.778, 0.5101], ["Hf", 0.246, 0.0445, 0.4099], ["O", 0.0788, 0.6833, 0.6413], ["O", 0.4174, 0.9071, 0.6549], ["O", 0.9316, 0.6482, 0.7486], ["O", 0.4456, 0.0081, 0.791], ["N", 0.9828, 0.3935, 0.6923], ["O", 0.8285, 0.8501, 0.6374], ["O", 0.1282, 0.2173, 0.8549], ["Ti", 0.4901, 0.939, 0.3299], ["O", 0.5207, 0.5693, 0.4579], ["Hf", 0.9217, 0.9928, 0.4453], ["O", 0.55, 0.8572, 0.3929], ["O", 0.7044, 0.3099, 0.6297], ["Hf", 0.457, 0.8871, 0.7355], ["Ti", 0.8711, 0.1503, 0.3069], ["O", 0.5386, 0.6235, 0.3484], ["O", 0.0271, 0.3943, 0.8033], ["Hf", 0.9641, 0.7648, 0.6832], ["Hf", 0.0545, 0.0737, 0.7819], ["Hf", 0.7824, 0.9244, 0.7048], ["O", 0.0941, 0.4928, 0.4553], ["N", 0.1979, 0.7815, 0.5266], ["Ti", 0.0147, 0.9662, 0.2811], ["O", 0.3139, 0.6606, 0.3509], ["O", 0.1656, 0.9375, 0.6733], ["Hf", 0.1871, 0.4996, 0.3034], ["N", 0.8211, 0.2635, 0.8889], ["Ti", 0.4076, 0.6256, 0.4064], ["Hf", 0.1539, 0.1098, 0.5353], ["Hf", 0.5379, 0.5917, 0.765], ["O", 0.8563, 0.0339, 0.3712], ["O", 0.7827, 0.7871, 0.4175], ["O", 0.4857, 0.0288, 0.4647], ["O", 0.2646, 0.5303, 0.2285], ["Ti", 0.5466, 0.1122, 0.6408], ["Ti", 0.7401, 0.3666, 0.8518], ["N", 0.9612, 0.0965, 0.2527], ["Ti", 0.913, 0.4419, 0.4618], ["N", 0.1348, 0.1731, 0.4412], ["O", 0.9566, 0.075, 0.5257], ["Ti", 0.9748, 0.2642, 0.8575], ["Hf", 0.6912, 0.316, 0.3367], ["O", 0.0474, 0.3029, 0.3375], ["Hf", 0.8048, 0.1362, 0.5401], ["O", 0.7183, 0.2973, 0.7793], ["Hf", 0.7136, 0.5903, 0.4511], ["Hf", 0.7056, 0.82, 0.3438], ["O", 0.9847, 0.5137, 0.5444], ["O", 0.8333, 0.3637, 0.3967], ["N", 0.2565, 0.1529, 0.7576], ["O", 0.3358, 0.1419, 0.4882], ["O", 0.6145, 0.0606, 0.5695], ["O", 0.5875, 0.8064, 0.745], ["Hf", 0.3558, 0.4659, 0.6005], ["Hf", 0.8782, 0.7197, 0.8148], ["O", 0.2886, 0.3364, 0.5348], ["O", 0.1591, 0.1876, 0.6188], ["Hf", 0.4579, 0.1959, 0.7849], ["Hf", 0.9207, 0.4725, 0.6224], ["O", 0.0216, 0.9199, 0.8477], ["Ti", 0.1821, 0.2542, 0.3697], ["N", 0.5483, 0.2842, 0.8638], ["Ti", 0.1878, 0.61, 0.5167], ["O", 0.911, 0.6105, 0.4572], ["O", 0.8491, 0.8142, 0.2975], ["Hf", 0.3889, 0.3557, 0.4619], ["Hf", 0.181, 0.511, 0.7419], ["Ti", 0.4823, 0.4186, 0.3328], ["O", 0.1208, 0.8967, 0.253], ["N", 0.9105, 0.8775, 0.7483], ["O", 0.2348, 0.4292, 0.6741], ["O", 0.2545, 0.5664, 0.5767], ["O", 0.8812, 0.1185, 0.8099], ["O", 0.6159, 0.6098, 0.6888], ["N", 0.8055, 0.5816, 0.6355], ["O", 0.1202, 0.0558, 0.344], ["O", 0.5801, 0.3781, 0.4938], ["Ti", 0.1997, 0.8131, 0.2936], ["Ti", 0.7285, 0.6808, 0.5981], ["O", 0.3349, 0.5069, 0.7829], ["O", 0.2684, 0.9033, 0.3626], ["O", 0.5514, 0.4125, 0.7592], ["N", 0.0648, 0.9182, 0.4602], ["O", 0.5695, 0.3636, 0.2862], ["O", 0.8066, 0.2656, 0.2866], ["Hf", 0.8455, 0.2349, 0.7441], ["O", 0.9388, 0.2658, 0.5971], ["O", 0.4385, 0.357, 0.6411], ["O", 0.6839, 0.0621, 0.7034], ["N", 0.0849, 0.6163, 0.2878], ["O", 0.3788, 0.8782, 0.2688], ["Ti", 0.0523, 0.2682, 0.6544], ["O", 0.2737, 0.7126, 0.7418], ["O", 0.7225, 0.9705, 0.4821], ["O", 0.6844, 0.6726, 0.8218], ["Hf", 0.5318, 0.1809, 0.5211], ["N", 0.3741, 0.26, 0.3835], ["N", 0.9651, 0.1337, 0.7095], ["O", 0.2857, 0.4411, 0.4127], ["O", 0.3056, 0.3877, 0.3089], ["Hf", 0.2402, 0.8678, 0.6066], ["O", 0.8505, 0.5549, 0.8599], ["O", 0.6588, 0.4713, 0.3818], ["O", 0.3852, 0.7135, 0.4742], ["O", 0.8129, 0.7098, 0.5289], ["N", 0.6577, 0.9547, 0.2938], ["O", 0.5541, 0.1171, 0.3496], ["O", 0.5456, 0.6135, 0.5807], ["N", 0.3981, 0.0987, 0.5938], ["O", 0.7677, 0.27, 0.501], ["Hf", 0.6174, 0.4176, 0.6799], ["Hf", 0.2939, 0.1501, 0.672], ["Ti", 0.5336, 0.8967, 0.4657], ["O", 0.088, 0.9159, 0.5712], ["H", 0.9905, 0.1466, 0.2152], ["H", 0.9997, 0.5834, 0.2626], ["H", 0.2584, 0.6013, 0.2075], ["H", 0.6451, 0.9409, 0.2519], ["H", 0.503, 0.3013, 0.8974], ["H", 0.7462, 0.1761, 0.909], ["H", 0.0634, 0.9478, 0.8841], ["H", 0.2234, 0.2933, 0.8494]]}, "structure_after_r2scan": {"lattice_angstrom": [[11.0, 0.0, 0.0], [-5.5, 9.526, 0.0], [0.0, 0.0, 24.043]], "sites_fractional": [["Mo", 0.1326, 0.7335, 0.057], ["S", 0.7975, 0.3998, 0.993], ["S", 0.8005, 0.3997, 0.1228], ["Mo", 0.2998, 0.0653, 0.0585], ["S", 0.9653, 0.7334, 0.9924], ["S", 0.9664, 0.7327, 0.1227], ["Mo", 0.1344, 0.2328, 0.0579], ["S", 0.7995, 0.8988, 0.9925], ["S", 0.7986, 0.8992, 0.1227], ["Mo", 0.2997, 0.5653, 0.057], ["S", 0.9694, 0.2324, 0.9924], ["S", 0.9659, 0.2329, 0.1219], ["Mo", 0.4653, 0.8981, 0.0578], ["S", 0.1326, 0.5661, 0.9918], ["S", 0.1321, 0.5668, 0.1207], ["Mo", 0.4667, 0.399, 0.0577], ["S", 0.1336, 0.065, 0.9932], ["S", 0.1329, 0.0659, 0.1233], ["Mo", 0.6325, 0.7324, 0.0575], ["S", 0.3005, 0.3986, 0.9922], ["S", 0.3014, 0.3999, 0.1224], ["Mo", 0.7997, 0.0656, 0.0573], ["S", 0.4661, 0.7324, 0.9925], ["S", 0.4653, 0.7313, 0.1227], ["Mo", 0.6327, 0.2327, 0.0582], ["S", 0.2999, 0.9002, 0.9926], ["S", 0.2989, 0.8977, 0.123], ["Mo", 0.7995, 0.5663, 0.0579], ["S", 0.4654, 0.2312, 0.9937], ["S", 0.4665, 0.2329, 0.1235], ["Mo", 0.9658, 0.8993, 0.058], ["S", 0.633, 0.5658, 0.9925], ["S", 0.633, 0.5662, 0.1228], ["Mo", 0.9654, 0.399, 0.0567], ["S", 0.6313, 0.0652, 0.9933], ["S", 0.6328, 0.0649, 0.1228], ["N", 0.4945, 0.1722, 0.7012], ["Ti", 0.0304, 0.7683, 0.5099], ["Hf", 0.2568, 0.0286, 0.4101], ["O", 0.0807, 0.6695, 0.6413], ["O", 0.4212, 0.8969, 0.6556], ["O", 0.9252, 0.6334, 0.7478], ["O", 0.4518, 0.9989, 0.7931], ["N", 0.9874, 0.3811, 0.6922], ["O", 0.8336, 0.8369, 0.6373], ["O", 0.1262, 0.2059, 0.8573], ["Ti", 0.5041, 0.9339, 0.3279], ["O", 0.5273, 0.5577, 0.4559], ["Hf", 0.9254, 0.9772, 0.4454], ["O", 0.5543, 0.8449, 0.3898], ["O", 0.7107, 0.2991, 0.6329], ["Hf", 0.4624, 0.8791, 0.7364], ["Ti", 0.8757, 0.1361, 0.3066], ["O", 0.5462, 0.6122, 0.3467], ["O", 0.0343, 0.3922, 0.8038], ["Hf", 0.9651, 0.7528, 0.6826], ["Hf", 0.0556, 0.0648, 0.7821], ["Hf", 0.7831, 0.9091, 0.7043], ["O", 0.1025, 0.4837, 0.454], ["N", 0.2028, 0.7693, 0.5268], ["Ti", 0.0252, 0.9553, 0.281], ["O", 0.3163, 0.6379, 0.3466], ["O", 0.1681, 0.9258, 0.6726], ["Hf", 0.1744, 0.4685, 0.3032], ["N", 0.8277, 0.262, 0.8899], ["Ti", 0.4086, 0.6103, 0.4032], ["Hf", 0.1598, 0.1001, 0.5356], ["Hf", 0.541, 0.5818, 0.7658], ["O", 0.8614, 0.0197, 0.3712], ["O", 0.7897, 0.7737, 0.4163], ["O", 0.4896, 0.0168, 0.4632], ["O", 0.1508, 0.4135, 0.2241], ["Ti", 0.5502, 0.1026, 0.6418], ["Ti", 0.7476, 0.3628, 0.8504], ["N", 0.9792, 0.0917, 0.2533], ["Ti", 0.921, 0.43, 0.4614], ["N", 0.1405, 0.1608, 0.4419], ["O", 0.9609, 0.0615, 0.5251], ["Ti", 0.9798, 0.2613, 0.8563], ["Hf", 0.702, 0.3107, 0.3349], ["O", 0.0483, 0.2848, 0.3422], ["Hf", 0.8079, 0.1228, 0.5395], ["O", 0.7262, 0.2939, 0.7777], ["Hf", 0.7186, 0.5764, 0.4505], ["Hf", 0.7138, 0.8068, 0.343], ["O", 0.9933, 0.4985, 0.5439], ["O", 0.8402, 0.3545, 0.3959], ["N", 0.2572, 0.1412, 0.7579], ["O", 0.3416, 0.1304, 0.4881], ["O", 0.619, 0.0522, 0.5694], ["O", 0.5892, 0.7948, 0.7451], ["Hf", 0.3584, 0.449, 0.6015], ["Hf", 0.8796, 0.7113, 0.8144], ["O", 0.2963, 0.3246, 0.5344], ["O", 0.1673, 0.1817, 0.6183], ["Hf", 0.4578, 0.1834, 0.786], ["Hf", 0.9258, 0.4594, 0.6219], ["O", 0.0223, 0.9107, 0.8475], ["Ti", 0.1874, 0.2359, 0.3707], ["N", 0.5564, 0.28, 0.8647], ["Ti", 0.1944, 0.598, 0.5166], ["O", 0.9147, 0.5956, 0.4583], ["O", 0.8573, 0.8044, 0.2955], ["Hf", 0.3957, 0.3454, 0.4618], ["Hf", 0.1869, 0.5035, 0.7416], ["Ti", 0.4857, 0.405, 0.332], ["O", 0.134, 0.8901, 0.2521], ["N", 0.9142, 0.868, 0.7479], ["O", 0.2401, 0.4195, 0.6746], ["O", 0.2654, 0.5577, 0.576], ["O", 0.8839, 0.114, 0.8094], ["O", 0.6273, 0.6024, 0.691], ["N", 0.8091, 0.5685, 0.6336], ["O", 0.1275, 0.0372, 0.3452], ["O", 0.5876, 0.3669, 0.4932], ["Ti", 0.2132, 0.8056, 0.2926], ["Ti", 0.7332, 0.6679, 0.5968], ["O", 0.3377, 0.497, 0.7834], ["O", 0.2853, 0.8918, 0.3623], ["O", 0.5502, 0.4008, 0.7611], ["N", 0.0726, 0.9061, 0.4587], ["O", 0.5729, 0.3512, 0.2846], ["O", 0.8204, 0.2592, 0.2863], ["Hf", 0.8445, 0.2217, 0.7429], ["O", 0.9402, 0.2516, 0.5971], ["O", 0.4453, 0.3476, 0.6437], ["O", 0.6852, 0.0495, 0.7033], ["N", 0.0984, 0.611, 0.2865], ["O", 0.3927, 0.8702, 0.2672], ["Ti", 0.0545, 0.2577, 0.6553], ["O", 0.2786, 0.7049, 0.7411], ["O", 0.7241, 0.9563, 0.4808], ["O", 0.6862, 0.6629, 0.8231], ["Hf", 0.5358, 0.1683, 0.5207], ["N", 0.3798, 0.2462, 0.3828], ["N", 0.9656, 0.1202, 0.7091], ["O", 0.2909, 0.425, 0.4123], ["O", 0.3099, 0.3793, 0.3079], ["Hf", 0.2441, 0.8553, 0.6077], ["O", 0.8554, 0.5497, 0.8609], ["O", 0.6654, 0.4605, 0.3803], ["O", 0.3888, 0.7012, 0.4708], ["O", 0.818, 0.7009, 0.5276], ["N", 0.6723, 0.9472, 0.2923], ["O", 0.5678, 0.1116, 0.3486], ["O", 0.5488, 0.597, 0.5816], ["N", 0.4014, 0.089, 0.5946], ["O", 0.7738, 0.2571, 0.5001], ["Hf", 0.6249, 0.4085, 0.6827], ["Hf", 0.2974, 0.1395, 0.672], ["Ti", 0.5371, 0.8839, 0.4629], ["O", 0.0932, 0.9041, 0.5706], ["H", 0.0354, 0.1717, 0.2259], ["H", 0.0218, 0.5819, 0.2569], ["H", 0.1513, 0.4798, 0.1984], ["H", 0.6578, 0.9321, 0.2503], ["H", 0.5217, 0.3344, 0.8879], ["H", 0.752, 0.1765, 0.9107], ["H", 0.0633, 0.9408, 0.8839], ["H", 0.2228, 0.2804, 0.8537]]}, "definitions": "The barrier for holes is the channel's valence edge less the insulator's, and that for electrons is the insulator's conduction edge less the channel's. By our own rule, the glass's valence edge passes over one filled level for every 20 anions, which in oxides usually puts it 0.2 to 0.7 eV under the highest, and with nitrogen can put it further. Its conduction edge passes over up to as many empty levels that are spread over fewer than ten atoms.", "run_times": ["r²SCAN and HSE06 on the channel in our DFT code, 2 runs (3 to 12 atoms): 8 to 30 s each on 16 vCPUs (AMD EPYC, Intel Xeon).", "melt, quench and vibrations of the glass with PET-MAD, 6 runs (104 atoms): 2,170 to 2,314 s each on 4 vCPUs (AMD EPYC).", "r²SCAN relaxation of the glass in our DFT code, 6 runs (104 atoms): 270 to 651 s each on 16 vCPUs (AMD EPYC, Intel Xeon).", "levels of the glass in our DFT code, once with HSE06 and twice with dielectric-dependent PBE0, 6 runs (104 atoms): 491 to 787 s each on 16 vCPUs (AMD EPYC).", "melt and quench of the film with PET-MAD, 16 runs (124 atoms): 1,857 to 2,975 s each on 4 vCPUs (AMD EPYC).", "relaxation of the sheet on the film with PET-MAD and D3, 16 runs (160 atoms): 439 to 855 s each on 4 vCPUs (AMD EPYC).", "r²SCAN+rVV10 relaxation of the stack in our DFT code, 16 runs (160 atoms): 104 to 198 s each on 16 vCPUs (AMD EPYC, Intel Xeon)."]}